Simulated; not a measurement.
{"formula": "La2CuSbS5", "space_group": "Cmc2_1", "property": "spin–orbit splittings at the band edges", "method": {"name": "r²SCAN with spin–orbit coupling", "program": "dft", "known_error": "In our tests on 11 semiconductors with no atom heavier than tellurium, r²SCAN's split-off energies were typically 5% under the measured ones (in Carrier and Wei, arXiv:cond-mat/0403409), while its gaps are usually too narrow, and its spin splittings have had only one test against measurement (Sakano et al., arXiv:1205.3005)."}, "notes": ["The bands, and so the gap, were made self-consistent with spin–orbit coupling, with no atom moved.", "Coordinates of k are in the reciprocal axes of the conventional cell.", "The remaining notes are on the crystal's structure and ground state.", "r²SCAN puts Cu's and Ag's filled d levels too high, so such a compound's gap is typically 0.6 to 1.1 eV too narrow, and can close."], "caution": "The crystal's structure or ground state is in some doubt; see the notes after the results.", "structure": {"cell": {"a": 4.065, "b": 17.515, "c": 11.884}, "sites": [["La", "4a", 0, 0.119, 0], ["La", "4a", 0, 0.1237, 0.3713], ["Cu", "4a", 0, 0.2479, 0.5665], ["Sb", "4a", 0, 0.4072, 0.2033], ["S", "4a", 0, 0.0317, 0.6041], ["S", "4a", 0, 0.2988, 0.3719], ["S", "4a", 0, 0.3083, 0.0291], ["S", "4a", 0, 0.3518, 0.6816], ["S", "4a", 0, 0.495, 0.3867]], "relaxed_in": "r²SCAN", "starting_structure": "a calculated one from the Alexandria database"}, "values": {"r²SCAN_gap_without_the_coupling_eV": 0.77, "r²SCAN_gap_with_the_coupling_eV": 0.73, "valence_top_at": "near k = (0.36, 0.97, 0)", "conduction_bottom_at": "near k = (0.46, 0, 0)", "valence_spin_splitting_meV": 23, "conduction_spin_splitting_meV": 43}, "measured": ["Measured on La2CuSbS5 (Ima2): band gap 2.06 eV."], "ground_state": {"method": "r²SCAN", "program": "dft", "energy_above_hull_meV_per_atom": 92, "magnetic_order": "none"}, "notes_on_the_results": {"notes": ["Without the coupling, neither edge is a threefold level that lies clear of the other bands, so no split-off energy is given.", "Spins at the valence edge: the band's two branches lie 23 meV apart, with their spins along [0 1 0]. The edge is a valley away from the k-points at which time reversal makes them meet, so it has no linear coefficient. Of such points the band comes nearest to the edge at Γ, 56 meV lower, near which its branches part by 2αk, with α of 0.07 eV Å along [0 1 0], under 0.05 along [1 0 0], and next to nothing at right angles to both.", "Spins at the conduction edge: the band's two branches lie 43 meV apart. The edge lies 0.191 Å⁻¹ from the zone-boundary point k = (0.5, 0.5, 0), where time reversal makes them meet, and 124 meV lower than the band there. That is more than the splitting, so the edge has been moved by something else, and no linear coefficient describes it. Close to that point the band's branches part by 2αk, with α of 0.21 eV Å roughly along [3 1 0] and next to nothing across it, which doesn't count as the edge's.", "The remaining notes are on the crystal's structure and ground state.", "Another structure of this formula, one from the Materials Project in space group Ima2, lies 90 meV per atom below the crystal."]}, "run_times": {"this_property": ["r²SCAN+SOC single point with band energies (18 atoms, 40 k-points, with a search for the band edges over many further k-points): 3.0 min on 16 vCPUs (AMD EPYC)."]}}